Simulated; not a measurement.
{"formula": "CoMnO3", "space_group": "R-3", "property": "surface energy and band edges", "of": {"face": "(1 0 -1 4)", "termination": "O, with 2 O at 0.69 Å beneath it as cut"}, "method": {"name": "r²SCAN+U (U = 2.3 eV on Co and 1.7 eV on Mn) on a slab, with HSE06 for the band edges that are marked so", "program": "dft", "known_error": "Magnets with a gap are untested, and on ten faces of other crystals ionisation energies were on average 0.8 eV too low in r²SCAN and 0.4 eV off in HSE06, and up to 1.7 and 1.1 too low. No slab in those tests had a U."}, "notes": ["The slab was started in the crystal's magnetic order, and no other was tried at the face.", "The band edges are the crystal's own, and leave out the face's states in the gap.", "The moments are sizes, for each element's outermost atoms, however deep those lie. Each is within a sphere whose radius is about 0.4 of its atom's shortest bond, so a change in that bond at the face changes the value by that alone.", "The cut breaks 16.6 Co–O (1.99 to 2.21 Å) and 5.5 Mn–O (1.92 Å) bonds per nm², for the two new faces together.", "The slab is bare and stoichiometric. A learned potential (PET-OMat) chose its cut and starting positions, from which r²SCAN+U relaxed it, with its middle held. A reconstruction may have been missed.", "The remaining notes are on the crystal's structure and ground state.", "In our tests on oxides, the gap in r²SCAN with a U missed measured ones by 0.5 eV on average, and was about as often too wide as too narrow.", "r²SCAN+U can choose the wrong magnetic order, or give one to a crystal that really has none."], "caution": "Some of these results are doubtful; see the notes after them.", "values": {"surface_energy_J_per_m2": 1.34, "ionisation_energy_eV": 6.77, "electron_affinity_eV": 5.26, "ionisation_energy_hse06_eV": 7.18, "electron_affinity_hse06_eV": 4.87, "gap_at_face_eV": 1.2, "empty_surface_states_below_conduction_bottom_eV": 0.31, "tensile_surface_stress_averaged_over_directions_N_per_m": 2.4, "outer_atoms_move_out_from_slab_middle_A": {"O": -0.06}, "moment_within_spheres_of_topmost_atoms_μB": {"Mn": 2.6, "Co": 2.5}, "their_moment_within_spheres_in_the_crystal_μB": {"Mn": 2.58, "Co": 2.55}}, "structure": {"cell": {"a": 4.942, "c": 13.746}, "sites": [["Co", "6c", 0, 0, 0.139], ["Mn", "6c", 0, 0, 0.3421], ["O", "18f", 0.0167, 0.3729, 0.9229]], "relaxed_in": "r²SCAN+U (U = 2.3 eV on Co and 1.7 eV on Mn)", "starting_structure": "a calculated one from the Materials Project", "slab": {"atoms": 60, "thickness_A": 16.1, "surface_cell": {"a": 4.94, "b": 7.32, "gamma": 90.0}}}, "ground_state": {"method": "r²SCAN+U", "program": "dft", "energy_above_hull_meV_per_atom": 0, "magnetic_order": "ferrimagnetic"}, "notes_on_the_results": {"notes": ["In HSE06 the crystal and the slab may have their open shells in different states, so its band edges are less sure.", "In the slab's middle, the orbitals that have a U started from the crystal's own filling. Near its faces they went on from a thinner slab's, which had started from that too. The free atoms were slightly shaken. Some or all of the outer Co ions ended in another filling than the crystal's. The outer ions' other fillings weren't searched, and one may lie lower."]}, "run_times": {"this_property": ["The learned potential PET-OMat, first guess at the structure, which DFT may not use (10 atoms): 8 s on 4 vCPUs (AMD EPYC).", "The learned potential PET-OMat, screening and relaxations of candidate slabs, 3 runs (at most 96 atoms): from 70 s (1 face) to 5.1 min (14 faces) on 16 vCPUs (AMD EPYC), summing to 8.0 min.", "r²SCAN+U relaxation in a fixed cell, 10 runs (spin-polarised): from 19 s (10 atoms, 135 k-points, 5 steps) to 5.3 min (60 atoms, 12 k-points, cell with vacuum, 6 steps) on 16 vCPUs, summing to 19 min.", "r²SCAN+U single point, 4 runs (10 atoms, spin-polarised): from 16 s (135 k-points) to 45 s (360 k-points) on 4 vCPUs (AMD EPYC), summing to 98 s.", "r²SCAN+U single point, 9 runs (spin-polarised, cell with vacuum): from 19 s (30 atoms, 9 k-points) to 2.3 min (50 atoms, 36 k-points) on 16 vCPUs, summing to 9.7 min.", "r²SCAN+U single point with band energies, 3 runs (spin-polarised, cell with vacuum): from 2.8 min (50 atoms, 25 k-points, bands at 38 k-points) to 3.5 min (50 atoms, 36 k-points, bands at 38 k-points) on 16 vCPUs (AMD EPYC), summing to 9.3 min.", "r²SCAN+U single point with band energies (10 atoms, 81 k-points, bands at 1 k-point, spin-polarised): 8 s on 4 vCPUs (AMD EPYC).", "HSE06 single point with band energies (10 atoms, 81 k-points, bands at 3 k-points, spin-polarised): 25 s on 16 vCPUs (AMD EPYC).", "HSE06 single point, with its SCF unconverged, 2 runs (spin-polarised, cell with vacuum): 3.1 min (30 atoms, 9 k-points) and 6.3 min (40 atoms, 6 k-points) on 16 vCPUs (AMD EPYC).", "HSE06 single point, 3 runs (spin-polarised, cell with vacuum): from 20 min (30 atoms, 9 k-points) to 87 min (40 atoms, 6 k-points) on 16 vCPUs (AMD EPYC), summing to 2.4 h.", "Together these used 54 vCPU-hours.", "These runs were for 3 cuts of its faces together."]}}